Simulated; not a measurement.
{"formula": "NaTlSr2Br6", "space_group": "R3", "property": "effective masses", "method": {"name": "r²SCAN+rVV10 without spin–orbit coupling or phonons, as the bare bands' conductivity masses, averaged over each edge's carriers at 300 K", "program": "The DFT code and BoltzTraP2 26.3.1"}, "notes": ["A carrier's mass is the harmonic mean over directions.", "The distance to the next band is the least at one k-point, among the states within 0.1 eV of the edge.", "Spin–orbit coupling on its heavy atoms can change the masses markedly.", "Coordinates of k are in the reciprocal axes of the conventional cell.", "The remaining notes are on the crystal's structure and ground state.", "Without spin–orbit coupling, the gap in r²SCAN+rVV10 of a halide of Tl or Pb is typically about 10% too narrow.", "With spin–orbit coupling a gap in r²SCAN+rVV10 is usually too narrow, so it needn't be nearer the real one than the gap without."], "caution": "Some of these results are doubtful; see the notes after them.", "structure": {"cell": {"a": 7.783, "c": 20.471}, "sites": [["Na", "3a", 0, 0, 0], ["Tl", "3a", 0, 0, 0.4863], ["Sr", "3a", 0, 0, 0.2001], ["Sr", "3a", 0, 0, 0.691], ["Br", "9b", 0.0164, 0.3529, 0.2681], ["Br", "9b", 0.0657, 0.7061, 0.7657]], "relaxed_in": "r²SCAN+rVV10", "starting_structure": "a calculated one from the Alexandria database"}, "values": {"electron_mass_mₑ": 0.98, "electron_masses_by_direction_mₑ": {"in the ab plane": 0.87, "along c": 1.3}, "electron_density_of_states_mass_mₑ": 0.95, "effective_density_of_conduction_states_at_300_K_per_cm3": 2.3e+19, "conduction_bottom_at": "zone-boundary point k = (0, 0, 1.5)", "distance_to_the_next_conduction_band_eV": 1.04, "hole_mass_mₑ": 5.4, "hole_masses_by_direction_mₑ": {"in the ab plane": 5.0, "along c": 6.2}, "hole_density_of_states_mass_mₑ": 7.3, "effective_density_of_valence_states_at_300_K_per_cm3": 4.9e+20, "valence_top_at": "zone-boundary point k = (0, 0, 1.5)", "distance_to_the_next_valence_band_eV": 0.67}, "ground_state": {"method": "r²SCAN+rVV10", "program": "dft", "energy_above_hull_meV_per_atom": 68, "magnetic_order": "none"}, "notes_on_the_results": {"on_the_method": {"known_error": "We have no test on bands as narrow as its holes', whose masses depend strongly on the functional, and whose real carriers often hop as small polarons."}}, "run_times": {"this_property": ["r²SCAN+rVV10 single point with band energies, 2 runs (10 atoms, 3×3×3 k-mesh): 13 s (bands at 1 k-point) and 23 s (bands at 30 k-points) on 4 vCPUs (Intel Xeon).", "r²SCAN+rVV10 single point with band energies, 4 runs (10 atoms, 3×3×3 k-mesh): from 10 s (bands at 46 k-points) to 32 s (bands at 320 k-points) on 16 vCPUs (Intel Xeon), summing to 88 s.", "BoltzTraP2, band interpolation and Boltzmann transport (10 atoms, 2 bands, 245 irreducible k-points): 4 s on 4 vCPUs (AMD EPYC).", "Together these used 26 vCPU-minutes."]}}